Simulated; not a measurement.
{"formula": "KSr2UO5", "space_group": "Immm", "property": "Bader charges", "method": {"name": "r²SCAN+U (U = 1 eV on uranium), with Bader's analysis of the density", "program": "our DFT code", "known_error": "In our tests on over 100 crystals, our DFT code's and VASP's mean charges of an element differed by 0.01 e in the median, and by about 0.3 e at most, in perchlorates, where our DFT code's match a calculation with all the electrons."}, "notes": ["A Bader charge is not an oxidation state: in a salt it's usually smaller, and in an alloy it also counts how the atoms share the space.", "Our own script averages the atoms' charges, and gives any maximum of the density on a bond between two like atoms of a non-metal or metalloid to those atoms.", "The values leave out spin–orbit coupling.", "The remaining notes are on the crystal's structure and ground state.", "The ground state's moments on uranium are the spins alone, without the orbital moments that spin–orbit coupling brings. The real moments on uranium, and their order, may be quite different, or they may vanish.", "In our tests on UO₂, CeO₂ and CeF₃, the gap in r²SCAN+U was about 1 to 3 eV too narrow (against the measured gaps in Chen and Kaltsoyannis, J. Phys. Chem. C 126, 11426, 2022; Lukens et al., Chemical Science, 2023; and Itoh et al., Journal of Luminescence, 2009).", "With spin–orbit coupling a gap in r²SCAN+U is usually too narrow, so it needn't be nearer the real one than the gap without.", "r²SCAN+U can choose the wrong magnetic order, or give one to a crystal that really has none."], "structure": {"cell": {"a": 4.328, "b": 6.288, "c": 11.848}, "sites": [["K", "2a", 0, 0, 0], ["Sr", "4j", 0.5, 0, 0.2774], ["U", "2c", 0.5, 0.5, 0], ["O", "2d", 0.5, 0, 0.5], ["O", "8l", 0, 0.2239, 0.3638]], "relaxed_in": "r²SCAN+U (U = 1 eV on uranium)", "starting_structure": "a calculated one from the Alexandria database"}, "values": {"mean_charges_e": {"K": 0.86, "Sr": 1.59, "U": 2.74, "O": -1.35}, "mean_basin_volumes_Å3": {"K": 22.0, "Sr": 18.2, "U": 15.1, "O": 17.6}}, "ground_state": {"method": "r²SCAN+U", "program": "our DFT code", "energy_above_hull_meV_per_atom": 50, "magnetic_order": "antiferromagnetic"}, "run_times": {"this_property": ["Our DFT code, r²SCAN+U single point with Bader charges (18 atoms, 144 k-points, spin-polarised): 32 s on 16 vCPUs (Intel Xeon)."]}}